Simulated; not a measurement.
{"formula": "GeTe", "space_group": "R3m", "property": "the elastic constants, and the bulk, shear and Young's moduli", "method": {"name": "small strains, starting from the crystal as relaxed in optB88-vdW", "program": "VASP 6.6.1", "run_in": "optB88-vdW", "as_run": ["VASP strained the relaxed crystal, in optB88-vdW."], "by_quantity": ["bulk modulus: optB88-vdW, Hill's mean"], "in_general": "The cell is strained slightly along each independent direction, its atoms are relaxed, and the elastic constants are read from the stresses, in the ground state's own method and magnetic order. The moduli are Hill's means for a dense polycrystal at 0 K. They say how a perfect crystal gives at first, and nothing of when it yields or breaks. Our DFT code, VASP or ABINIT gives the forces and stresses, and our own scripts fit the constants to them. Outside our DFT code they also relax the atoms, and they correct VASP's stress for its cutoff."}, "notes": ["VASP strained the relaxed crystal, in optB88-vdW."], "caution": "Some of these results are doubtful; see the notes after them.", "structure": {"cell": {"a": 4.235, "c": 10.986}, "sites": [["Ge", "3a", 0, 0, 0], ["Te", "3a", 0, 0, 0.4674]], "relaxed_in": "optB88-vdW", "starting_structure": "a calculated one from the Materials Project"}, "values": {"bulk_modulus_in_GPa": 33, "shear_modulus_in_GPa": 24, "Young's_modulus_in_GPa": 57}, "notes_on_the_results": {"notes": ["Elastic constants in GPa (atoms relaxed under strains of about 1%, x along a and y in the plane of a and b): C₁₁ = 85.2, C₁₂ = 17.2, C₁₃ = 19.4, C₃₃ = 36.4, C₄₄ = 26.9, C₁₄ = −16.0.", "A polycrystal, by Hill's mean: bulk modulus 32.9 GPa, shear modulus 23.6 GPa, Young's modulus 57.1 GPa, Poisson's ratio 0.21. The crystal is so anisotropic that the mean is only a rough guide, since Reuss's and Voigt's bounds put the shear modulus between 19.5 and 27.6 GPa."]}, "run_times": {"this_calculation": ["The learned potential PET-OMat, finite-difference Hessian to precondition DFT's relaxation, 5 runs (2 atoms): 7 to 11 s each on 4 vCPUs (Intel Xeon), summing to 46 s.", "VASP, optB88-vdW relaxation in a fixed cell for the elastic constants, 5 runs (2 atoms, 1,024 k-points): from 44 s (2 steps) to 3.0 min (3 steps) on 16 vCPUs, summing to 7.9 min.", "Together these used 2.2 vCPU-hours."]}}